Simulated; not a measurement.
{"formula": "ZnSO4", "space_group": "Pnma", "property": "electric field gradients and quadrupole couplings", "method": {"name": "r²SCAN", "program": "dft", "known_error": "In our tests on 74 crystals, 83 quadrupole couplings of various elements lay typically 10% from the measured ones, and within 25% four times in five, though small ones can be far off."}, "notes": ["The gradients are for atoms at rest. Vzz is the tensor's principal value of largest size. A coupling is the size of eQVzz/h, for the isotope's tabulated quadrupole moment Q (Stone, IAEA, INDC(NDS)-0833, 2021). A site's number counts its element's sites in the structure's order.", "The remaining notes are on the crystal's structure and ground state.", "The gap in r²SCAN is typically 20 to 30% too narrow, by our tests."], "caution": "Some of these results are doubtful; see the notes after them.", "structure": {"cell": {"a": 8.615, "b": 6.677, "c": 4.763}, "sites": [["Zn", "4a", 0, 0, 0], ["S", "4c", 0.1785, 0.25, 0.4709], ["O", "4c", 0.1261, 0.25, 0.7676], ["O", "4c", 0.353, 0.25, 0.453], ["O", "8d", 0.125, 0.0663, 0.3332]], "relaxed_in": "r²SCAN", "starting_structure": "a measured one from the Crystallography Open Database"}, "values": {"sites": {"Zn": {"Vzz_1e21_V_per_m2": 6.76, "asymmetry": 0.89, "Vzz_axis": "at 88° to its shortest bond (to O)", "isotope": "67Zn", "quadrupole_coupling_size_MHz": 19.9, "highest_NQR_line_MHz": 5.37}, "S": {"Vzz_1e21_V_per_m2": -0.97, "asymmetry": 0.96, "isotope": "33S", "quadrupole_coupling_size_MHz": 1.62, "highest_NQR_line_MHz": 0.928}, "O1": {"Vzz_1e21_V_per_m2": 14.2, "asymmetry": 0.28, "isotope": "17O", "quadrupole_coupling_size_MHz": 8.81, "highest_NQR_line_MHz": 2.61}, "O2": {"Vzz_1e21_V_per_m2": 14.5, "asymmetry": 0.45, "isotope": "17O", "quadrupole_coupling_size_MHz": 8.99, "highest_NQR_line_MHz": 2.6}, "O3": {"Vzz_1e21_V_per_m2": 14.3, "asymmetry": 0.28, "isotope": "17O", "quadrupole_coupling_size_MHz": 8.87, "highest_NQR_line_MHz": 2.62}}}, "ground_state": {"method": "r²SCAN", "program": "dft", "energy_above_hull_meV_per_atom": 0, "magnetic_order": "none"}, "notes_on_the_results": {"notes": ["Where the asymmetry is near 1, Vzz's sign and axis say little."]}, "run_times": {"this_property": ["r²SCAN single point with electric field gradients (24 atoms, 144 k-points): 11 s on 4 vCPUs (AMD EPYC)."]}}